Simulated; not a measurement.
{"formula": "YCo2Ga2B", "space_group": "P4/mmm", "property": "electric field gradients and quadrupole couplings", "method": {"name": "r²SCAN", "program": "dft", "known_error": "In our tests on 74 crystals, none a known magnet or with a U, 83 quadrupole couplings lay typically 10% from the measured ones, but small ones can be far off, and in four salts with nearly degenerate d orbitals Fe's Mössbauer splittings were mostly 1.6 to 3 times too large."}, "notes": ["The gradients are for atoms at rest. Vzz is the tensor's principal value of largest size. A coupling is the size of eQVzz/h, for the isotope's tabulated quadrupole moment Q (Stone, IAEA, INDC(NDS)-0833, 2021).", "The gradients are those of the magnetic state, whose order, uneven filling of the orbitals or slight distortion can give a site a gradient or an asymmetry that the structure's symmetry forbids. Where it makes a site's atoms differ, the largest is given. An NQR line leaves out the hyperfine field of that order, which would split it.", "The remaining notes are on the crystal's structure and ground state.", "r²SCAN puts the magnetic metals Cr, Fe and Co too low in energy beside many of their compounds, so one that has been made can seem unstable, most of all where that element is among its competing phases.", "r²SCAN can give a metal moments that are too large, or that the real one lacks, and can choose the wrong order."], "caution": "Some of these results are doubtful; see the notes after them.", "structure": {"cell": {"a": 3.947, "c": 5.377}, "sites": [["Y", "1a", 0, 0, 0], ["Co", "2e", 0, 0.5, 0.5], ["Ga", "2h", 0.5, 0.5, 0.2351], ["B", "1b", 0, 0, 0.5]], "relaxed_in": "r²SCAN", "starting_structure": "a calculated one from the Alexandria database"}, "values": {"sites": {"Y": {"Vzz_1e21_V_per_m2": -3.7, "asymmetry": 0.0}, "Co": {"Vzz_1e21_V_per_m2": 2.23, "asymmetry": 0.86, "isotope": "59Co", "quadrupole_coupling_size_MHz": 22.6, "highest_NQR_line_MHz": 4.46}, "Ga": {"Vzz_1e21_V_per_m2": -0.02}, "B": {"Vzz_1e21_V_per_m2": 1.61, "asymmetry": 0.0, "isotope": "11B", "quadrupole_coupling_size_MHz": 1.58, "highest_NQR_line_MHz": 0.788}}}, "ground_state": {"method": "r²SCAN", "program": "dft", "energy_above_hull_meV_per_atom": 19, "magnetic_order": "ferromagnetic"}, "notes_on_the_results": {"notes": ["At Ga, a coarser mesh of k-points changes the gradient by 24%.", "By Löwdin's projections, Ga's p orbital along the axis of Vzz holds 0.77 electrons, and the two across it 0.82 each on average. These counts move charge from anions to cations, so they compare only between sites with like neighbours, and to about 0.03 electron. In our tests an imbalance of under 0.2 electron followed the gradient poorly.", "At Y, Co and B, a coarser mesh of k-points may change the gradient by up to a quarter, or by 0.04 × 10²¹ V/m² where it is small.", "At Ga the asymmetry comes out as 0.00, with Vzz along c (towards a neighbouring Ga), and 69Ga's coupling and highest NQR line as 0.085 and 0.043 MHz. Only Vzz is given as a value, and it shows only that the gradient is near zero, since in a metal so small a one may be mostly the k-mesh's noise.", "Where the asymmetry is near 1, Vzz's sign and axis say little."]}, "run_times": {"this_property": ["r²SCAN single point with electric field gradients, 2 runs (6 atoms, spin-polarised): 19 s (2,048 k-points) and 40 s (4,840 k-points) on 16 vCPUs (AMD EPYC).", "r²SCAN single point (6 atoms, 1,176 k-points, spin-polarised): 40 s on 4 vCPUs (AMD EPYC).", "Together these used 18 vCPU-minutes."]}}